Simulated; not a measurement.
{"formula": "Mg2ZrPt3", "space_group": "P-3m1", "property": "plasma frequency and Fermi velocity", "method": {"name": "r²SCAN", "program": "The DFT code and BoltzTraP2 26.3.1", "known_error": "In our tests on 28 metals, its plasma frequencies missed the measured ones by 13% in the median and were mostly too high, most of all in the magnets Fe and FeSn, at 1.7 and 2.6 times the measured."}, "notes": ["BoltzTraP2 interpolated the bands from 2234 irreducible k-points. The sums over the Fermi surface are at 300 K, without spin–orbit coupling. The plasma frequency is Drude's, unscreened. All electrons are taken to have one mean free path λ, which isn't calculated. Correlations that make electrons heavier are left out."], "structure": {"cell": {"a": 4.579, "c": 11.122}, "sites": [["Mg", "1a", 0, 0, 0], ["Mg", "1b", 0, 0, 0.5], ["Mg", "2d", "1/3", "2/3", 0.1579], ["Zr", "2d", "1/3", "2/3", 0.6694], ["Pt", "2c", 0, 0, 0.2489], ["Pt", "2d", "1/3", "2/3", 0.4121], ["Pt", "2d", "1/3", "2/3", 0.9137]], "relaxed_in": "r²SCAN", "starting_structure": "a calculated one from the Alexandria database"}, "values": {"plasma_frequency_eV": 5.35, "rms_fermi_velocity_1e5_m_per_s": 6.27, "resistivity_times_mean_free_path_1e-16_ohm_m2": 11.3, "lowest_plasma_frequency_eV": 5.3, "highest_plasma_frequency_eV": 5.38, "resistivity_times_mean_free_path_along_best_axis_1e-16_ohm_m2": 11.2, "resistivity_times_mean_free_path_along_worst_axis_1e-16_ohm_m2": 11.5}, "ground_state": {"method": "r²SCAN", "program": "dft", "energy_above_hull_meV_per_atom": 36, "magnetic_order": "none"}, "notes_on_the_results": {"notes": ["The plasma frequency is 5.38 eV in the ab plane and 5.30 along c, with a root mean square of 5.35. On their own k-mesh, these sums have 0.47 states per eV and atom at the Fermi level.", "The resistivity times λ is 11.2 × 10⁻¹⁶ Ω m² in the ab plane and 11.5 along c, with a harmonic mean of 11.3."]}, "run_times": {"this_property": ["r²SCAN single point with band energies (12 atoms, 243 k-points, bands at 54 k-points): 18 s on 4 vCPUs (AMD EPYC).", "r²SCAN single point with band energies, 10 runs (12 atoms, 243 k-points): from 10 s (bands at 119 k-points) to 29 s (bands at 320 k-points) on 16 vCPUs (AMD EPYC), summing to 3.4 min.", "BoltzTraP2, band interpolation and Boltzmann transport, 5 runs (12 atoms): from 5 s (7 bands, 54 irreducible k-points) to 42 s (7 bands, 2,234 irreducible k-points) on 4 vCPUs (AMD EPYC), summing to 68 s.", "Together these used 60 vCPU-minutes."]}}